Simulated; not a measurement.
{"formula": "KAgMnCl4", "space_group": "P2_1/m", "property": "effective masses", "method": {"name": "r²SCAN+U+rVV10 without spin–orbit coupling or phonons, as the bare bands' conductivity masses, averaged over each edge's carriers at 300 K", "program": "The DFT code and BoltzTraP2 26.3.1"}, "notes": ["A carrier's mass is the harmonic mean over directions.", "The distance to the next band is the least at one k-point, among the states within 0.1 eV of the edge.", "The moments are held in their order, which a real crystal may have lost at 300 K. Another order, even of nearly the same energy, can halve or double a heavy mass.", "Values are capped at 50 mₑ. A heavier mass is only rough, and the interpolation's noise can make it far too light.", "These masses can depend strongly on the U, and with the same U two codes differed by a quarter in one of our tests. Real carriers in such a crystal may hop as small polarons, which are left out.", "Coordinates of k are in the reciprocal axes of the conventional cell.", "The remaining notes are on the crystal's structure and ground state.", "In our tests on five chlorides and bromides, the gap in r²SCAN with a U was up to 1.5 eV too narrow.", "r²SCAN+U+rVV10 can choose the wrong magnetic order, or give one to a crystal that really has none."], "caution": "Some of these results are doubtful; see the notes after them.", "structure": {"cell": {"a": 6.368, "b": 6.907, "c": 8.39, "beta": 104.48}, "sites": [["K", "2e", 0.2274, 0.25, 0.0503], ["Ag", "2e", 0.1937, 0.25, 0.54], ["Mn", "2e", 0.7607, 0.25, 0.6669], ["Cl", "2e", 0.5145, 0.25, 0.4075], ["Cl", "2e", 0.6199, 0.25, 0.8984], ["Cl", "4f", 0.0287, -0.002, 0.7212]], "relaxed_in": "r²SCAN+U+rVV10 (U = 1.7 eV on Mn)", "starting_structure": "a calculated one from the Alexandria database"}, "values": {"electron_mass_mₑ": 0.48, "electron_masses_by_direction_mₑ": {"at 5° from a": 0.45, "along b": 0.47, "at 5° from the normal to the ab plane": 0.52}, "electron_density_of_states_mass_mₑ": 0.47, "effective_density_of_conduction_states_at_300_K_per_cm3": 8.1e+18, "conduction_bottom_at": "Γ", "distance_to_the_next_conduction_band_of_its_spin_eV": 0.81, "hole_mass_mₑ": 3.9, "hole_masses_by_direction_mₑ": {"along b": 1.4, "along a": 19, "normal to the ab plane": "over 50"}, "hole_density_of_states_mass_mₑ": 7.6, "effective_density_of_valence_states_at_300_K_per_cm3": 5.2e+20, "valence_top_at": "zone-boundary point k = (0, 0, 0.5)", "distance_to_the_next_valence_band_of_its_spin_eV": 0.16}, "ground_state": {"method": "r²SCAN+U+rVV10", "program": "dft", "energy_above_hull_meV_per_atom": 81, "magnetic_order": "antiferromagnetic"}, "notes_on_the_results": {"notes": ["The valence band comes within 0.02 eV of its top at Γ too.", "Holes, whose edge lies at the zone-boundary point k = (0, 0, 0.5): 1.39 mₑ along b, 19.0 along a and 320 normal to the ab plane, with a harmonic mean of 3.87. Their band comes within 0.02 eV of that edge at Γ, where the gap counts as direct. Their density-of-states mass, with all bands and valleys, is 7.56 mₑ. At the edge's own wavevector, the next band of its spin lies 0.20 eV lower. Among the states within 0.1 eV of the edge, that vertical distance falls to about 0.16 eV."], "on_the_method": {"known_error": "We have no test on magnets or on bands as narrow as its holes', whose masses depend strongly on the functional and the U, and whose real carriers often hop as small polarons."}}, "run_times": {"this_property": ["r²SCAN+U+rVV10 single point with band energies, 6 runs (14 atoms, 120 k-points, spin-polarised): from 29 s (bands at 5 k-points) to 2.0 min (bands at 320 k-points) on 16 vCPUs, summing to 7.2 min.", "BoltzTraP2, band interpolation and Boltzmann transport (14 atoms, 10 bands, 567 irreducible k-points): 19 s on 4 vCPUs (Intel Xeon).", "Together these used 2.0 vCPU-hours."]}}